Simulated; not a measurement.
{"formula": "AcPaS4", "space_group": "P4/mmm", "property": "relaxed structure and formation energy", "method": {"name": "r²SCAN+rVV10", "program": "dft", "known_error": "On compounds of Pa to Cm in our tests, with or without rVV10, it missed over 50 measured formation enthalpies by 0.07 to 0.08 eV per atom and 147 volumes by 2.2% on average."}, "notes": ["A learned potential took the relaxation's first steps, and DFT finished it. No distortion of lower symmetry was looked for, except any that an order of spins or orbitals brings, so the crystal may be unstable against one.", "The values with spin–orbit coupling rest on a further run, with no atom moved. All the others leave it out. With Pa to Cm we haven't tested the coupling's effect on the formation energy against measurement, and it can differ much between functionals and between programs.", "The hull is built from a list of measured and predicted phases of these elements, in the same method. Most of those were relaxed by a learned potential and then loosely by DFT, which in a few left the potential's cell as it was.", "In our tests the cohesive energies of Th to Cm missed by up to 1 eV per atom.", "The formation energy is relative to fcc Ac, tetragonal Pa and orthorhombic S₈.", "Our list of phases has no other structure of this formula, so none was compared.", "Few compounds of Pa have been made, so a missing competing phase is likelier than usual.", "Actinium and protactinium have no stable isotopes, so this crystal is radioactive.", "With spin–orbit coupling a gap in r²SCAN+rVV10 is usually too narrow, so it needn't be nearer the real one than the gap without."], "caution": "Some of these results are doubtful; see the notes after them.", "values": {"formation_energy_eV_per_atom": -2.098, "energy_above_hull_meV_per_atom": 24, "cohesive_energy_eV_per_atom": 5.93, "band_gap_eV": 0.58, "gap_is_direct": false, "least_direct_gap_eV": 0.76, "density_g_per_cm3": 6.51, "volume_Å3_per_atom": 24.93, "magnetic_order": "none", "formation_energy_with_spin_orbit_eV_per_atom": -2.102, "band_gap_with_spin_orbit_eV": 0.48, "least_direct_gap_with_spin_orbit_eV": 0.6, "dimensions_of_bonding": 3, "is_polar": false, "nearest_neighbours_Å": {"Pa–S": 2.8, "Ac–S": 3.0}, "neighbours": {"Ac": "8 S at 3.00 Å [AcS₈ cube]", "Pa": "8 S at 2.80 Å [PaS₈ cube]", "S": "2 Pa at 2.80 Å and 2 Ac at 3.00 Å"}, "lowest_mixture_of_other_formulas": [{"formula": "Ac2PaS5", "space_group": "Pnma", "share_of_atoms": 0.444, "formation_energy_eV_per_atom": -2.393, "structure_is_from": "Alexandria"}, {"formula": "Pa2S5", "space_group": "C2/c", "share_of_atoms": 0.389, "formation_energy_eV_per_atom": -1.776, "structure_is_from": "Alexandria"}, {"formula": "AcS2", "space_group": "Pnma", "share_of_atoms": 0.167, "formation_energy_eV_per_atom": -2.207, "structure_is_by_analogy": true}], "energy_above_that_mixture_meV_per_atom": 24}, "structure": {"cell": {"a": 4.68, "c": 6.83}, "sites": [["Ac", "1a", 0, 0, 0], ["Pa", "1d", 0.5, 0.5, 0.5], ["S", "4i", 0, 0.5, 0.2748]], "relaxed_in": "r²SCAN+rVV10", "before_relaxation": {"source": "a calculated one from the Alexandria database", "space_group": "P4/mmm", "cell": {"a": 4.697, "c": 6.856}, "sites": [["Ac", "1a", 0, 0, 0], ["Pa", "1d", 0.5, 0.5, 0.5], ["S", "4i", 0, 0.5, 0.2748]]}}, "notes_on_the_results": {"notes": ["With a gap as narrow as this crystal's, r²SCAN+rVV10 can put the wrong valley lowest, as it does in Ge.", "Through its 8 S, Ac shares edges with 4 Ac and 8 Pa. Through its 8 S, Pa shares edges with 8 Ac and 4 Pa.", "No moments survive from a start with parallel spins.", "The band gap is indirect, from M to A. The least direct gap lies at a point near k = (0.5, 0.5, 0.23). Here k is in the reciprocal axes of the conventional cell.", "Spin–orbit coupling changes the gap by at most a third, and on average narrows the direct gaps by under a third of the least one, so the bands are taken not to be inverted by it.", "At its size, the gap in r²SCAN+rVV10 is typically 20 to 40% too narrow, by our tests, and can be under half the real one."]}, "run_times": {"relaxation_and_ground_state": ["The learned potential PET-MAD, first guess at the structure, which DFT may not use (6 atoms): 11 s on 4 vCPUs (Intel Xeon).", "r²SCAN+rVV10 single point, 3 runs (6 atoms): from 13 s (72 k-points) to 22 s (64 k-points, spin-polarised) on 4 vCPUs (AMD EPYC), summing to 51 s.", "r²SCAN+rVV10 relaxation (6 atoms, 108 k-points, 5 steps): 33 s on 4 vCPUs (AMD EPYC).", "r²SCAN+rVV10 single point with band energies, 3 runs (6 atoms, 150 k-points): from 13 s (bands at 18 k-points) to 19 s (bands at 97 k-points) on 4 vCPUs (AMD EPYC), summing to 45 s.", "r²SCAN+rVV10+SOC single point with band energies (6 atoms, 72 k-points, bands at 11 k-points): 51 s on 4 vCPUs (AMD EPYC).", "r²SCAN+rVV10+SOC single point with band energies (6 atoms, 72 k-points, with a search for the band edges over many further k-points): 41 s on 16 vCPUs (Intel Xeon).", "Together these used 24 vCPU-minutes."]}}